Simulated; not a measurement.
{"formula": "BaCu2F8", "space_group": "I422", "property": "orbital make-up of the electronic states", "method": {"name": "r²SCAN, with Löwdin's projections of the states", "program": "our DFT code", "known_error": "In our tests on 61 crystals, our DFT code and VASP agreed within 0.05 eV on a centre and 1 point on a share nine times in ten, but another choice of orbitals often changes a share by 10 to 60% of itself, and typically moves a centre by 0.1 eV, or by 0.3 for an early metal's d and 0.7 for a metal's p."}, "notes": ["Our DFT code projects the states on free atoms' orbitals, made orthogonal by Löwdin's method, and our own script averages over energy, so counts and shares are approximate.", "A shell's centre is the mean energy of the middle 80% of its filled states, over all its element's atoms, and its marks are the means around their 10% and 90% points. Its count includes its share of the bonds, so a formally empty shell has one too.", "What a shell has below the lowest energy that is counted, as in the 2s bands of N, O and F, is left out, so its count can be short.", "Energies are from the valence-band top, and states are counted down to −12 eV, or −17 for Ba 5p. A shell may have gaps between its marks, so its centre is a mean and needn't be a level. Weight in a distant band can pull a mark far out, and the centre too.", "The shares of the highest filled and the lowest empty state are means over any states that are degenerate with them. Those within 0.3 eV can differ, since a flatter band nearby can outweigh that state.", "The rest of the states lies in shells that aren't named, such as most elements' outer s, or in no orbital, as between the atoms. Most metals' empty p shells aren't projected on, so their neighbours' counts and shares take in part of that weight.", "The empty d shell of Ba is projected on for the shares, and not for the counts.", "The d shell of Ba is wide enough to take in part of the neighbours' states, so its weight in the filled states can be too high.", "These states are calculated without spin–orbit coupling, which would split Ba 5p.", "The remaining notes are on the crystal's structure and ground state.", "In our tests on oxides and fluorides of Cu or Ag that is beyond divalent, the gap in r²SCAN was typically 45 to 65% narrower than HSE06's, which may itself be too wide."], "structure": {"cell": {"a": 5.521, "c": 11.716}, "sites": [["Ba", "2a", 0, 0, 0], ["Cu", "4d", 0, 0.5, 0.25], ["F", "16k", 0.1582, 0.3388, 0.855]], "relaxed_in": "r²SCAN", "starting_structure": "a calculated one, made by putting other elements into a structure from the Materials Project or the Crystallography Open Database and relaxing it with the learned potential PET-OMat"}, "values": {"filled_shells": {"Ba 5p": {"electrons_per_atom": 5.9, "centre_eV": -8.79, "lower_mark_eV": -8.8, "upper_mark_eV": -7.3}, "Cu 3d": {"electrons_per_atom": 8.8, "centre_eV": -2.06, "lower_mark_eV": -4.6, "upper_mark_eV": -0.2}, "F 2p": {"electrons_per_atom": 5.6, "centre_eV": -1.98, "lower_mark_eV": -4.3, "upper_mark_eV": -0.3}}, "shares_within_0.3_eV_of_the_valence_band_top_percent": {"F 2p": 53, "Cu 3d": 45, "the rest": 2}, "shares_within_0.3_eV_of_the_conduction_band_bottom_percent": {"F 2p": 49, "Cu 3d": 46, "Ba 5d": 1, "the rest": 3}, "shares_of_the_highest_filled_state_percent": {"F 2p": 61, "Cu 3d": 38, "the rest": 1}, "shares_of_the_lowest_empty_state_percent": {"F 2p": 47, "Cu 3d": 47, "Ba 5d": 2, "the rest": 4}}, "ground_state": {"method": "r²SCAN", "program": "our DFT code", "energy_above_hull_meV_per_atom": 90, "magnetic_order": "none"}, "notes_on_the_results": {"notes": ["The highest energy at which Ba 5p holds most of the states is −8.75 eV, and the next band begins 3.85 eV above that.", "The remaining notes are on the crystal's structure and ground state.", "Another structure of this formula, one built by analogy with a form of BaAu₂F₈, in space group I-4, lies 27 meV per atom below the crystal."]}, "run_times": {"this_property": ["Our DFT code, r²SCAN single point with density of states, 2 runs (11 atoms, 5×5×5 k-mesh, 11×11×11 k-mesh for the density of states): 17 to 27 s each on 16 vCPUs (AMD EPYC).", "Of these, the runs added for the analysis of the shells (methods run: r²SCAN) used 7.2 vCPU-minutes.", "Of these, the runs added for the analysis of the band edges (methods run: r²SCAN) used 4.5 vCPU-minutes.", "A calculation may also rest on runs that weren't added for it."]}}